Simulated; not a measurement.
{"formula": "Ba5Ta4O15", "space_group": "P-3m1", "property": "pair of antisites", "of": {"defect": "Ba and Ta on each other's sites", "charge": 0}, "method": {"name": "r²SCAN supercell, relaxed in a fixed cell", "program": "dft", "known_error": "It wasn't checked against measurement; in seven tests a larger cell changed it by up to 0.34 eV, and may change it by more where the two atoms aren't neighbours or leave their sites."}, "notes": ["Two nearby atoms of unlike elements, from among Ba and Ta, were exchanged in a supercell of 72 atoms that repeats every 10.0 Å, and all atoms were relaxed in the fixed cell.", "Only the neutral defect was calculated, though in a crystal with a gap a charged one may cost less.", "An element's sites are numbered in the order in which the structure lists them.", "The values leave out spin–orbit coupling.", "The remaining notes are on the crystal's structure and ground state.", "In a wide-gap oxide of Ti, V, Nb, Ta, Mo or W, the gap in r²SCAN is typically 0 to 15% below the measured edge of absorption, by our tests.", "With spin–orbit coupling a gap in r²SCAN is usually too narrow, so it needn't be nearer the real one than the gap without."], "structure": {"cell": {"a": 5.8, "c": 11.849}, "sites": [["Ba", "1a", 0, 0, 0], ["Ba", "2d", "1/3", "2/3", 0.2114], ["Ba", "2d", "1/3", "2/3", 0.5679], ["Ta", "2c", 0, 0, 0.3137], ["Ta", "2d", "1/3", "2/3", 0.8962], ["O", "3e", 0.5, 0, 0], ["O", "6i", 0.1633, 0.8367, 0.3859], ["O", "6i", 0.1689, 0.8311, 0.8093]], "relaxed_in": "r²SCAN", "starting_structure": "a measured one from the Crystallography Open Database"}, "values": {"energy_to_exchange_two_nearby_atoms_eV": 5.39}, "ground_state": {"method": "r²SCAN", "program": "dft", "energy_above_hull_meV_per_atom": 0, "magnetic_order": "none"}, "notes_on_the_results": {"notes": ["The cheapest pair is Ba3–Ta1 (3.63 Å), whose exchange takes 5.39 eV.", "The mean distance to the atoms that were nearest to each site goes from 2.88 to 2.57 Å with Ta on Ba3's site and from 1.85 to 2.52 Å with Ba on Ta1's site. The distances that shorten by 0.4 Å or more, to under 3.6 Å, are 2 O–Ta from 2.95 to 1.82 Å, 1 O–Ta from 2.95 to 2.03 Å, 1 Ba–O from 2.95 to 2.50 Å, 2 O–Ta from 2.75 to 2.13 Å, 1 Ba–O from 3.92 to 3.16 Å, 2 Ba–O from 3.92 to 3.43 Å and 15 more, which may include new bonds. Besides, 1 Ta and 5 O move by 0.6 to 1.7 Å.", "The crystal's gap in r²SCAN is 3.62 eV, and the swap leaves 6.0 electrons in it, about 0.6 eV above the valence band. Further filled levels lie up to about 0.2 eV above the valence band.", "A learned potential (PET-OMat) gave DFT its first guesses. It also pushed the atoms around this pair to look for other minima, and the lowest that it reached in that way led DFT to the form that counts. Also relaxed: Ba2–Ta2 (3.58 Å) from a pushed guess, 0.10 eV higher; Ba3–Ta1 (3.63 Å) from its first guess, 0.37 eV higher. Further pairs were relaxed only with that potential, which puts Ba2–Ta1 (3.56 Å), Ba1–Ta2 (3.57 Å), Ba2–Ta2 (3.73 Å) and 2 more higher, though it can misrank them."]}, "run_times": {"this_property": ["The learned potential PET-OMat, relaxations of a supercell with an antisite pair (72 atoms, 7 defect positions): 69 s on 16 vCPUs (Intel Xeon).", "r²SCAN relaxation in a fixed cell, 4 runs (72 atoms, 2×2×2 k-mesh): from 2.4 min (5 steps) to 3.0 min (10 steps) on 16 vCPUs, summing to 10 min.", "r²SCAN single point, 8 runs (72 atoms): from 45 s (3×3×3 k-mesh) to 3.0 min (2×2×2 k-mesh, spin-polarised) on 16 vCPUs, summing to 14 min.", "r²SCAN single point, 2 runs (24 atoms): 15 s (24 k-points) and 21 s (81 k-points) on 4 vCPUs (AMD EPYC).", "Together these used 6.9 vCPU-hours.", "Its runs, timed or not, include those on the perfect crystal."]}}